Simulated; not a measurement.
{"formula": "Ba3Se4I2", "space_group": "C2/c", "property": "band gap", "method": {"name": "HSE06, without phonons or spin–orbit coupling, but for the values that name the coupling", "program": "dft", "known_error": "In our tests on 150 semiconductors to which it gave 1 to 4 eV, HSE06 missed the measured gap by 0.3 eV on average, and was up to about 1 eV too narrow in ionic ones."}, "notes": ["The change that spin–orbit coupling makes to the gap is from HSE06 made self-consistent with it.", "Coordinates of k are in the reciprocal axes of the conventional cell."], "values": {"band_gap_eV": 2.53, "gap_type": "indirect", "valence_top_at": "Γ", "conduction_bottom_at": "zone-boundary point k = (0.5, 0.5, −0.5)", "least_direct_gap_eV": 2.71, "least_direct_gap_at": "zone-boundary point k = (0.5, 0.5, 0)", "band_gap_with_spin_orbit_eV": 2.49, "least_direct_gap_with_spin_orbit_eV": 2.67}, "structure": {"cell": {"a": 15.176, "b": 10.429, "c": 8.385, "beta": 103.35}, "sites": [["Ba", "4e", 0, 0.1645, 0.25], ["Ba", "8f", 0.1727, 0.4041, 0.7436], ["Se", "8f", 0.0374, 0.3986, 0.9995], ["Se", "8f", 0.1968, 0.295, 0.3857], ["I", "8f", 0.1325, 0.0983, 0.928]], "relaxed_in": "r²SCAN+rVV10", "starting_structure": "a calculated one from the Open Quantum Materials Database"}, "ground_state": {"method": "r²SCAN+rVV10", "program": "dft", "energy_above_hull_meV_per_atom": 0, "band_gap_eV": 1.91, "band_gap_with_spin_orbit_eV": 1.88, "magnetic_order": "none"}, "run_times": {"this_property": ["HSE06 single point with band energies (18 atoms, 18 k-points, bands at 4 k-points): 38 s on 32 vCPUs (AMD EPYC).", "HSE06 single point with band energies (18 atoms, 9 k-points, bands at 2 k-points): 31 s on 16 vCPUs (AMD EPYC).", "HSE06+SOC single point with band energies (18 atoms, 9 k-points, bands at 2 k-points): 2.4 min on 32 vCPUs (AMD EPYC).", "Together these used 1.8 vCPU-hours."]}}